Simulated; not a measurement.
{"formula": "Ca6PdAg", "space_group": "I4/mmm", "property": "electric field gradients and quadrupole couplings", "method": {"name": "r²SCAN", "program": "dft", "known_error": "In our tests on 74 crystals, 83 quadrupole couplings of various elements lay typically 10% from the measured ones, and within 25% four times in five, though small ones can be far off."}, "notes": ["The gradients are for atoms at rest. Vzz is the tensor's principal value of largest size. A coupling is the size of eQVzz/h, for the isotope's tabulated quadrupole moment Q (Stone, IAEA, INDC(NDS)-0833, 2021). A site's number counts its element's sites in the structure's order."], "caution": "Some of these results are doubtful; see the notes after them.", "values": {"sites": {"Ca1": {"Vzz_1e21_V_per_m2": -0.64, "asymmetry": 0.0, "Vzz_axis": "along c", "isotope": "43Ca", "quadrupole_coupling_size_MHz": 0.634, "highest_NQR_line_MHz": 0.136}, "Ca2": {"Vzz_1e21_V_per_m2": 0.26, "asymmetry": 0.95, "Vzz_axis": "at right angles to c", "isotope": "43Ca", "quadrupole_coupling_size_MHz": 0.255, "highest_NQR_line_MHz": 0.049}, "Pd": {"Vzz_1e21_V_per_m2": null}, "Ag": {"Vzz_1e21_V_per_m2": -1.22, "asymmetry": 0.0}}}, "structure": {"cell": {"a": 5.196, "c": 19.282}, "sites": [["Ca", "4e", 0, 0, 0.25], ["Ca", "8g", 0, 0.5, 0.0905], ["Pd", "2a", 0, 0, 0], ["Ag", "2b", 0, 0, 0.5]], "relaxed_in": "r²SCAN", "starting_structure": "a calculated one from the Alexandria database"}, "ground_state": {"method": "r²SCAN", "program": "dft", "energy_above_hull_meV_per_atom": 65, "magnetic_order": "none"}, "notes_on_the_results": {"notes": ["In 10²¹ V/m², Vzz comes out as −0.22 (asymmetry 0.00) at Pd. That isn't given as a value, since it changes much with the k-points.", "At Ca1, a coarser mesh of k-points changes the gradient by 7%.", "At Ca2, a coarser mesh of k-points changes the gradient by 9%.", "At Ag, a coarser mesh of k-points may change the gradient by up to a quarter, or by 0.04 × 10²¹ V/m² where it is small.", "Where the asymmetry is near 1, Vzz's sign and axis say little."]}, "run_times": {"this_property": ["r²SCAN single point with electric field gradients (8 atoms, 1,728 k-points): 15 s on 16 vCPUs (AMD EPYC).", "r²SCAN single point with electric field gradients (8 atoms, 800 k-points): 16 s on 4 vCPUs (AMD EPYC).", "Together these used 5.1 vCPU-minutes."]}}